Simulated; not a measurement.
{"material": "Ga(010) on Y₂O₃(110) (bixbyite structure)", "family": "metal films on oxides and halides", "design": {"metal": "Ga(010)", "substrate": "Y2O3(110)"}, "interface": "Ga(010) on Y₂O₃(110) (bixbyite structure)", "metal_structure": "α-gallium", "model": "A clean film on a clean face, at 0 K. It is strained to a common cell with at least six of its atoms to a layer, and never to a smaller one or a multiple of that, even where the two lattices match, so it usually meets the face at many different sites. The work of adhesion is the work to part them, or twice the metal's surface energy if that is less. The contact angle follows from it by the Young–Dupré equation.", "method": "r²SCAN+rVV10 with PAW at 450 eV, in the DFT code. The learned potential PET-MAD searched for the face's reconstruction and the film's placing, and DFT relaxed the lowest that it found, with the ceramic's lower half held and the film's outer layers rigid. There is no dipole correction. Each material's crystal and surface energy, and an insulator's band edges, were calculated once beforehand, and aren't among this design's timed runs.", "check_against_measurements": {"summary": "The work of adhesion was compared with published wetting, mostly read at second hand (Harding 1970, Ogino 1973, Li 1992, Gladkikh 2015, and others). Nearly all is of liquid drops, whose works were divided by 0.78, the median ratio of the liquids' measured tensions to the calculated surface energies. On 46 pairs, changes were 0.73 J/m² off, against 0.84 for predicting none, but changes of substrate alone were no better than predicting none, and Fe, Co and Ni on silica came out about 1 J/m² too low. So the least change is supported only for a change of metal. A single contact angle, fitted to all pairs, does better, at 0.60. Pairs that reacted in the laboratory were left out, though some are allowed here, such as Ti on MgO. The angle was not scored, and the height and the barrier are unchecked. Three pairs that were found later, on Y₂O₃ and BaTiO₃, were missed by 0.4 to 0.6 J/m², and leave those figures nearly as they are. Only 16 of the listed crystals were compared, so the rest are unchecked, as are films of Sb, Bi and compounds.", "properties": {"work of adhesion": {"bar": "missed, with an error in a change of 0.73 J/m² where at most 0.45 was allowed, and 73% of signs right where 80% were needed", "least_change_taken_as_resolved": "0.8 J/m²"}}, "failed": {"a work of adhesion's change between two substrates": "an error in a change of 0.68 J/m², against a bar of 0.45 and 0.60 for predicting no change"}}, "warnings": ["To fit the cell, the film is strained by over 7% in one direction, far more than a thick film would hold. The work to part is that strained film's, while the metal's surface energy, which sets the contact angle and caps the work of adhesion, is the unstrained one."], "caution": "Some of these results are doubtful; see the notes after them.", "work_of_adhesion_J_per_m2": 1.0, "work_to_part_J_per_m2": 1.0, "work_to_part_before_sides_relax_J_per_m2": 1.6, "work_to_part_by_PET_MAD_J_per_m2": 0.96, "given_back_as_sides_relax_J_per_m2": {"film": 0.17, "ceramic": 0.43}, "contact_angle_degrees": 104, "metal_surface_energy_J_per_m2": 1.32, "ceramic_surface_energy_mean_of_both_faces_J_per_m2": 1.51, "first_layer_above_highest_ceramic_atom_angstrom": 1.96, "first_layer_to_nearest_ceramic_atom": {"Ga–O": {"least_angstrom": 1.96, "mean_angstrom": 2.74, "film_atoms": 8, "film_atoms_near_the_least": 4, "near_means_within_angstrom": 0.35}, "Ga–Y": {"least_angstrom": 2.93, "mean_angstrom": 3.11, "film_atoms": 8, "film_atoms_near_the_least": 8, "near_means_within_angstrom": 0.35}}, "in_the_top_angstrom_of_a_cell_of_the_bare_face": "6 O and 4 Y", "area_angstrom2": 79.2, "film_principal_strains": [0.0876, -0.0913], "angle_as_laid_between_film_shortest_in_plane_bond_and_face_shortest_repeat_degrees": 8.1, "k_mesh": [3, 3, 1], "electron_barrier_with_HSE06_edges_eV": 1.79, "ceramic_HSE06_gap_on_its_mesh_eV": 5.69, "barrier_range_over_the_middle_atoms_eV": 0.4, "barrier_definition": "The bulk's HSE06 conduction edge, lined up on the electrostatic potential at the slab's middle atoms, less the slab's r²SCAN+rVV10 Fermi level. The range is the span of those atoms' line-ups. That span is between single sites of a thin, relaxed slab, and isn't the mean's error. In 173 test designs the innermost atoms alone moved the mean by at most about 0.25 eV.", "bulk_HSE06_and_r2SCAN_edges_seconds_on_16_CPUs": 275, "crystals": ["Ga is indexed in Cmce, with a = 4.461 Å, b = 7.564 Å, c = 4.491 Å, as DFT relaxed it."], "structure_relaxed_by_PET_MAD": {"cell_angstrom": [[-3.055, 8.641, 0.0], [-9.165, 0.0, 0.0], [0.0, 0.0, 35.78]], "elements": ["O", "Y", "O", "O", "Y", "Y", "O", "O", "Y", "O", "Y", "O", "O", "O", "Y", "Y", "O", "O", "O", "Y", "O", "Y", "O", "O", "Y", "Y", "O", "O", "Y", "O", "Y", "O", "O", "O", "Y", "Y", "O", "O", "O", "Y", "O", "Y", "O", "O", "Y", "Y", "O", "O", "Y", "O", "Y", "O", "O", "O", "Y", "Y", "O", "O", "O", "Y", "O", "Y", "O", "O", "Y", "Y", "O", "O", "Y", "O", "Y", "O", "O", "O", "Y", "Y", "O", "O", "O", "Y", "Ga", "Ga", "Ga", "Ga", "Ga", "Ga", "Ga", "Ga", "Ga", "Ga", "Ga", "Ga", "Ga", "Ga", "Ga", "Ga", "Ga", "Ga", "Ga", "Ga", "Ga", "Ga", "Ga", "Ga", "Ga", "Ga", "Ga", "Ga", "Ga", "Ga", "Ga", "Ga", "Ga", "Ga", "Ga", "Ga", "Ga", "Ga", "Ga", "Ga", "Ga", "Ga", "Ga", "Ga", "Ga", "Ga", "Ga", "Ga"], "positions_angstrom": [[-3.92, 4.39, 5.5], [-7.374, 8.434, 5.7], [-6.876, 6.312, 5.565], [-9.703, 2.736, 5.732], [-4.6, 6.423, 5.876], [-7.662, 2.129, 5.909], [-5.504, 1.663, 5.784], [-2.401, 6.682, 6.081], [-1.822, 4.477, 6.059], [-5.33, 8.624, 6.123], [-4.784, 3.307, 7.224], [-8.303, 0.817, 7.447], [-8.297, 7.821, 7.514], [-7.094, 3.423, 7.501], [-7.466, 5.655, 7.609], [-1.335, 1.385, 7.526], [-9.658, 5.267, 7.75], [-5.146, 5.54, 7.792], [-2.595, 3.245, 7.749], [-10.524, 7.386, 7.859], [-2.322, 0.101, 9.156], [-7.428, 2.013, 9.287], [-5.114, 2.201, 9.238], [-2.597, 6.333, 9.424], [-4.58, 0.002, 9.524], [-1.542, 4.313, 9.504], [-9.64, 2.306, 9.548], [-7.107, 6.431, 9.734], [-4.792, 6.62, 9.734], [-9.907, 8.563, 9.817], [-1.72, 1.218, 11.097], [-9.642, 5.394, 11.198], [-7.105, 3.055, 11.22], [-2.582, 3.374, 11.29], [-10.891, 7.281, 11.364], [-4.781, 2.96, 11.364], [-5.115, 5.175, 11.445], [-3.914, 0.801, 11.519], [-3.914, 7.835, 11.528], [-7.44, 5.26, 11.606], [-6.972, 0.018, 12.957], [-10.502, 4.18, 12.994], [-0.725, 1.922, 13.046], [-6.842, 6.789, 13.183], [-7.635, 2.169, 13.268], [-4.581, 6.483, 13.205], [-2.327, 6.152, 13.339], [-5.376, 2.396, 13.494], [-4.767, 0.136, 13.476], [-8.322, 4.311, 13.608], [-10.876, 7.709, 14.859], [-5.262, 5.123, 14.949], [-2.17, 3.538, 15.028], [-4.029, 7.794, 15.0], [-1.315, 1.359, 15.132], [-7.447, 5.675, 15.118], [-3.544, 0.944, 15.222], [-8.15, 1.286, 15.381], [-8.688, 7.55, 15.289], [-4.374, 3.105, 15.324], [-8.38, 4.432, 16.844], [-4.399, 6.373, 16.68], [-11.135, 6.508, 16.766], [-5.686, 2.089, 16.942], [-1.496, 4.339, 17.03], [-7.672, 8.652, 17.005], [-6.606, 6.649, 17.093], [-0.938, 2.173, 17.267], [-7.848, 2.314, 17.385], [-3.743, 4.293, 17.332], [-7.759, 5.612, 18.665], [-3.516, 1.224, 18.406], [-3.954, 7.643, 18.332], [-8.731, 7.735, 18.93], [-4.683, 2.984, 18.714], [-11.002, 7.321, 18.815], [-8.263, 0.932, 19.203], [-9.958, 5.206, 19.187], [-6.812, 3.638, 19.223], [-1.492, 0.896, 18.925], [-5.929, 6.907, 20.962], [-7.339, 11.266, 21.591], [-11.416, 9.847, 21.13], [-10.062, 5.335, 21.102], [-8.406, 7.865, 20.874], [-9.824, 12.022, 21.16], [-13.976, 10.64, 21.591], [-12.65, 6.097, 21.038], [-5.207, 4.931, 22.646], [-6.628, 8.961, 22.594], [-10.657, 7.516, 22.574], [-12.072, 12.008, 22.71], [-7.772, 5.678, 22.577], [-9.238, 9.766, 22.7], [-13.222, 8.239, 22.558], [-14.783, 12.828, 22.68], [-8.008, 6.388, 25.073], [-9.536, 10.709, 25.073], [-13.354, 8.549, 25.073], [-14.882, 12.869, 25.073], [-6.603, 8.894, 25.073], [-8.13, 13.215, 25.073], [-11.949, 11.054, 25.073], [-10.422, 6.734, 25.073], [-10.299, 12.869, 26.498], [-8.772, 8.549, 26.498], [-12.591, 6.388, 26.498], [-14.118, 10.709, 26.498], [-5.839, 6.734, 26.498], [-7.366, 11.054, 26.498], [-11.185, 8.894, 26.498], [-12.713, 13.215, 26.498], [-6.099, 7.469, 28.855], [-7.626, 11.789, 28.855], [-11.445, 9.629, 28.855], [-9.918, 5.308, 28.855], [-8.512, 7.814, 28.855], [-10.04, 12.135, 28.855], [-13.858, 9.974, 28.855], [-12.331, 5.654, 28.855], [-5.335, 5.308, 30.28], [-6.862, 9.629, 30.28], [-10.681, 7.469, 30.28], [-12.209, 11.789, 30.28], [-7.748, 5.654, 30.28], [-9.276, 9.974, 30.28], [-13.095, 7.814, 30.28], [-14.622, 12.135, 30.28]]}, "structure_relaxed_by_DFT": {"cell_angstrom": [[-3.055, 8.641, 0.0], [-9.165, 0.0, 0.0], [0.0, 0.0, 35.78]], "elements": ["O", "Y", "O", "O", "Y", "Y", "O", "O", "Y", "O", "Y", "O", "O", "O", "Y", "Y", "O", "O", "O", "Y", "O", "Y", "O", "O", "Y", "Y", "O", "O", "Y", "O", "Y", "O", "O", "O", "Y", "Y", "O", "O", "O", "Y", "O", "Y", "O", "O", "Y", "Y", "O", "O", "Y", "O", "Y", "O", "O", "O", "Y", "Y", "O", "O", "O", "Y", "O", "Y", "O", "O", "Y", "Y", "O", "O", "Y", "O", "Y", "O", "O", "O", "Y", "Y", "O", "O", "O", "Y", "Ga", "Ga", "Ga", "Ga", "Ga", "Ga", "Ga", "Ga", "Ga", "Ga", "Ga", "Ga", "Ga", "Ga", "Ga", "Ga", "Ga", "Ga", "Ga", "Ga", "Ga", "Ga", "Ga", "Ga", "Ga", "Ga", "Ga", "Ga", "Ga", "Ga", "Ga", "Ga", "Ga", "Ga", "Ga", "Ga", "Ga", "Ga", "Ga", "Ga", "Ga", "Ga", "Ga", "Ga", "Ga", "Ga", "Ga", "Ga"], "positions_angstrom": [[-3.92, 4.39, 5.5], [-7.374, 8.434, 5.7], [-6.876, 6.312, 5.565], [-9.703, 2.736, 5.732], [-4.6, 6.423, 5.876], [-7.662, 2.129, 5.909], [-5.504, 1.663, 5.784], [-2.401, 6.682, 6.081], [-1.822, 4.477, 6.059], [-5.33, 8.624, 6.123], [-4.784, 3.307, 7.224], [-8.303, 0.817, 7.447], [-8.297, 7.821, 7.514], [-7.094, 3.423, 7.501], [-7.466, 5.655, 7.609], [-1.335, 1.385, 7.526], [-9.658, 5.267, 7.75], [-5.146, 5.54, 7.792], [-2.595, 3.245, 7.749], [-10.524, 7.386, 7.859], [-2.322, 0.101, 9.156], [-7.428, 2.013, 9.287], [-5.114, 2.201, 9.238], [-2.597, 6.333, 9.424], [-4.58, 0.002, 9.524], [-1.542, 4.313, 9.504], [-9.64, 2.306, 9.548], [-7.107, 6.431, 9.734], [-4.792, 6.62, 9.734], [-9.907, 8.563, 9.817], [-1.72, 1.218, 11.097], [-9.642, 5.394, 11.198], [-7.105, 3.055, 11.22], [-2.582, 3.374, 11.29], [-10.891, 7.281, 11.364], [-4.781, 2.96, 11.364], [-5.115, 5.175, 11.445], [-3.914, 0.801, 11.519], [-3.914, 7.835, 11.528], [-7.44, 5.26, 11.606], [-6.981, 0.023, 12.928], [-10.498, 4.176, 12.999], [-0.725, 1.921, 13.03], [-6.845, 6.794, 13.156], [-7.638, 2.168, 13.276], [-4.584, 6.486, 13.207], [-2.327, 6.153, 13.318], [-5.377, 2.395, 13.475], [-4.775, 0.138, 13.472], [-8.319, 4.314, 13.585], [-10.886, 7.712, 14.85], [-5.265, 5.115, 14.911], [-2.161, 3.534, 15.006], [-4.038, 7.8, 14.966], [-1.308, 1.366, 15.147], [-7.447, 5.68, 15.108], [-3.531, 0.954, 15.168], [-8.156, 1.284, 15.358], [-8.69, 7.555, 15.244], [-4.365, 3.106, 15.317], [-8.382, 4.435, 16.803], [-4.394, 6.374, 16.658], [-11.157, 6.496, 16.711], [-5.684, 2.097, 16.899], [-1.499, 4.345, 17.038], [-7.662, 8.656, 16.969], [-6.597, 6.643, 17.039], [-0.939, 2.178, 17.27], [-7.848, 2.321, 17.384], [-3.752, 4.289, 17.29], [-7.773, 5.62, 18.626], [-3.508, 1.246, 18.363], [-3.94, 7.715, 18.234], [-8.764, 7.739, 18.729], [-4.692, 2.998, 18.692], [-11.01, 7.346, 18.767], [-8.268, 0.96, 19.187], [-9.971, 5.218, 19.113], [-6.81, 3.647, 19.176], [-1.507, 0.909, 18.962], [-5.998, 6.905, 20.969], [-7.256, 11.208, 21.552], [-11.366, 9.885, 21.124], [-10.037, 5.428, 21.058], [-8.414, 7.956, 20.711], [-9.806, 11.985, 21.151], [-13.929, 10.686, 21.672], [-12.723, 6.058, 20.908], [-5.182, 4.877, 22.602], [-6.581, 8.912, 22.584], [-10.65, 7.584, 22.517], [-12.082, 12.114, 22.738], [-7.737, 5.661, 22.562], [-9.131, 9.71, 22.731], [-13.204, 8.228, 22.502], [-14.769, 12.928, 22.642], [-8.014, 6.395, 25.043], [-9.541, 10.716, 25.043], [-13.36, 8.555, 25.043], [-14.888, 12.876, 25.043], [-6.608, 8.901, 25.043], [-8.136, 13.221, 25.043], [-11.955, 11.061, 25.043], [-10.427, 6.74, 25.043], [-10.305, 12.876, 26.468], [-8.777, 8.555, 26.468], [-12.596, 6.395, 26.468], [-14.124, 10.716, 26.468], [-5.844, 6.74, 26.468], [-7.372, 11.061, 26.468], [-11.191, 8.901, 26.468], [-12.718, 13.221, 26.468], [-6.104, 7.475, 28.825], [-7.632, 11.796, 28.825], [-11.451, 9.635, 28.825], [-9.923, 5.315, 28.825], [-8.518, 7.821, 28.825], [-10.045, 12.141, 28.825], [-13.864, 9.981, 28.825], [-12.336, 5.66, 28.825], [-5.34, 5.315, 30.25], [-6.868, 9.635, 30.25], [-10.687, 7.475, 30.25], [-12.214, 11.796, 30.25], [-7.754, 5.66, 30.25], [-9.281, 9.981, 30.25], [-13.1, 7.821, 30.25], [-14.628, 12.141, 30.25]]}, "notes_on_the_results": {"warnings": ["The ceramic's top, from which the height is taken, is at its highest O, and 0.23 Å above the bare face's. Of the atoms in its outer 1 Å, 4 of 6 O have risen by 0.16 to 0.32 Å, 1 of 4 Y has risen by 0.10 Å and 2 of 6 O have sunk by 0.38 Å. The rest have kept their heights within 0.1 Å.", "Ga(010) is a costly face of α-Ga (1.32 J/m², against 0.75 for (100) by the same method), so it overstates how strongly gallium can hold."]}, "run_times": ["search of a film's placings with PET-MAD (128 atoms): 131 s on 16 vCPUs (Intel Xeon).", "r²SCAN+rVV10 relaxation of a slab, 5 runs (48 to 128 atoms): 50 to 504 s each on 16 vCPUs (AMD EPYC).", "r²SCAN+rVV10 levels of a slab (128 atoms): 186 s on 16 vCPUs (AMD EPYC)."]}